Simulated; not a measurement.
{"formula": "Zr2Ir2Al", "space_group": "Immm", "property": "optical response and colour of a metal", "method": {"name": "r²SCAN", "program": "dft", "known_error": "In our tests on 21 metals, its reflectance near 633 nm missed the measured one by 4 percentage points in the median, but by 19 to 28 in copper, TiN and AuAl₂, and in an earlier test by 38 in VN."}, "notes": ["The spectrum is that of independent particles, without local fields or spin–orbit coupling. The free electrons' damping isn't calculated, but taken as 0.1 eV. The transitions between bands are smeared by 0.1 eV, and their lifetimes, which would smooth peaks and dips, are left out.", "A reflectance is a flat surface's at normal incidence, and the colour is that of its mirror reflection in daylight. They and ε are means over polarisations. The film is free-standing and has that mean ε, and the sunlight is AM1.5G. The sphere is far smaller than the wavelength, and a value for a range is a mean over photon energy. The dip is the lowest clear local minimum from 390 to 750 nm, and its place is only rough.", "The lowest plasmon is taken as the first energy at which ε₁ rises through zero with an ε₂ under 2, or under 5 if that zero is sharp. The strongest peak of energy loss can lie far higher. Over 8 eV ε₁ often grazes zero, so the plasmon can be many eV wide, and another zero could have counted. Its energy hasn't been tested against measurement."], "values": {"unscreened_plasma_energy_of_free_electrons_eV": 4.41, "least_unscreened_plasma_energy_over_polarisations_eV": 3.3, "polarisation_of_plasmon_and_onset": "along a", "lowest_plasmon_eV": 14.28, "interband_onset_eV": null, "reflectance_percent": {"450 nm": 42, "550 nm": 40, "633 nm": 47, "650 nm": 50}, "permittivity_at_633_nm": {"ε1": 0.03, "ε2": 12}, "dip_in_reflectance": {"wavelength_nm": 550, "reflectance_percent": 40}, "interband_ε2": {"0.5 eV": 39, "0.75 eV": 52, "1 eV": 34, "1.25 eV": 28, "1.5 eV": 21, "2 eV": 11, "3 eV": 15, "5 eV": 12}, "colour_CIELAB": {"L*": 71, "a*": 4, "b*": -1, "C*": 4}, "sunlight_absorbed_by_an_opaque_piece_percent": 45, "daylight_through_a_10_nm_film_percent": 36, "width_of_hyperbolic_range_eV": 0.0, "absorption_of_a_small_sphere_in_water_um2_per_um3": {"400 to 700 nm": 15, "700 to 1350 nm": 5.5}, "mean_interband_ε2_from_800_to_2500_nm": 35}, "structure": {"cell": {"a": 4.122, "b": 5.58, "c": 7.852}, "sites": [["Zr", "4i", 0, 0, 0.3008], ["Ir", "4g", 0, 0.2609, 0], ["Al", "2b", 0, 0.5, 0.5]], "relaxed_in": "r²SCAN", "starting_structure": "a calculated one from the Alexandria database"}, "ground_state": {"method": "r²SCAN", "program": "dft", "energy_above_hull_meV_per_atom": 53, "magnetic_order": "none"}, "notes_on_the_results": {"notes": ["The free electrons' plasma energy is 4.41 eV (5.3 along a, 3.3 along b and 4.4 along c). The plasmon is given for light polarised along a, where the crystal conducts best. That polarisation's ε₁ first rises through zero at 2.25 eV, but with an ε₂ of 8.7 that is too damped to count as a plasmon. The lowest zero that is sharp, or has little loss, is the plasmon at 14.28 eV.", "Up to 8 eV, the mean ε₂ of the transitions between bands has local peaks of 52 at 0.7 eV and 17 at 3.6 eV. For light polarised along a, the ε₂ of the transitions between bands is already over 1 at 0.3 eV, the lowest energy that is looked at, so no onset is given. A clear window, in which it stays under 1 just above the plasmon, is looked for only where the plasmon lies under 5 eV.", "At 633 nm, by axis, ε is −6.2 + 10i along a, 5.9 + 16i along b and 0.33 + 8.4i along c. Depending on the polarisation, it reflects 58% along a, 45% along b and 39% along c, a contrast of 20 points by the unrounded values.", "Between 0.5 and 5 eV, a small sphere of it in water absorbs with its most prominent peak at 2.01 eV, where its cross-section for each volume is 17 μm² per μm³ and ε is −4.8 + 9.4i for the polarisation that absorbs most. By 5 eV that cross-section has risen further, to 44. The sphere's plasmon needs ε₁ near −3.5 and a small ε₂.", "From 0.98 eV to 2.24 eV, ε₁ is negative for one polarisation and positive for another, and that is the widest of several such stretches. But to count as hyperbolic it has to be larger in size than ε₂ in both, and no such range is 0.05 eV wide. Within that stretch it comes nearest at 1.30 eV, where ε is −17 + 27i along a, 11 + 23i along b and −15 + 31i along c."]}, "run_times": {"this_property": ["r²SCAN single point with independent-particle optics (5 atoms, 768 k-points, 384-point k-mesh for the optics, 80 bands, k·p interpolation between the k-points): 56 s on 4 vCPUs (AMD EPYC)."]}}